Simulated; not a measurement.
{"formula": "CuF2", "space_group": "Pbcn", "property": "magnetic ordering temperature, exchange couplings and magnons", "method": {"name": "r²SCAN+U (U = 3 eV on Cu) fit to collinear orders' energies, with a classical Monte Carlo", "program": "The DFT code and UppASD 6.0.2", "known_error": "Our tests had too few crystals with such spins to give its error."}, "notes": ["The couplings are from the energies of collinear orders, with the relaxed crystal held. 24 runs were made, in cells of up to 24 atoms. The k-meshes have 36 to 72 points.", "The Curie–Weiss temperature is much rougher than an ordering temperature, and can have the wrong sign where couplings compete.", "With the same couplings, quantum spins S would have mean-field and Curie–Weiss temperatures (S + 1)/S times as large as these classical ones.", "With a U the couplings and magnons may still be too strong. Classical spins order too low, which can hide that in the temperature.", "The remaining notes are on the crystal's structure and ground state.", "In our tests on five chlorides and bromides, the gap in r²SCAN with a U was up to 1.5 eV too narrow. We have tested no fluoride, whose gap may be several eV too narrow.", "r²SCAN+U can choose the wrong magnetic order, or give one to a crystal that really has none."], "structure": {"cell": {"a": 4.499, "b": 5.377, "c": 5.598}, "sites": [["Cu", "4c", 0, 0.1567, 0.25], ["F", "8d", 0.2425, 0.1004, 0.6109]], "relaxed_in": "r²SCAN+U (U = 3 eV on Cu)", "starting_structure": "a calculated one from the Open Quantum Materials Database"}, "values": {"neel_temperature_K": null}, "ground_state": {"method": "r²SCAN+U", "program": "dft", "energy_above_hull_meV_per_atom": 7, "magnetic_order": "antiferromagnetic"}, "notes_on_the_results": {"notes": ["Without a U, this fit gave KCuF₃ five times its measured temperature, so with spins on Cu none of the figures below is given as a value.", "They are fitted to E = −Σ J e·e over pairs of unit vectors, so a positive J favours parallel spins. There are 13 couplings, out to 7.2 Å, which take in those of longer bonds. Of the couplings, 3 are too small to tell from none, and taken as none. The fit has no separate term for 4 bonds within that reach, the shortest at 5.56 Å, so their couplings are either missing or taken in by others. The fit misses the energies by 0.01 meV per spin, where those energies span 22 meV per spin. The spins are Cu 1.0 μB, by the orders' net moments.", "The chief couplings in meV, each with the first atom's number of such neighbours and how their spins lie: Cu–Cu +0.29 (2 at 3.27 Å, opposed), −4.98 (4 at 3.51 Å, opposed), +0.40 (4 at 3.73 Å, parallel), −0.06 (2 at 4.50 Å, parallel), +0.01 (2 at 4.63 Å, opposed), −0.40 (2 at 5.38 Å, parallel), −0.11 (2 at 5.56 Å, opposed), +0.02 (4 at 5.66 Å, parallel), −0.27 (2 at 6.46 Å, opposed), 0.00 (4 at 7.01 Å, parallel).", "All of one atom's couplings add up to: Cu +20.8 meV. In such a sum each counts as positive where it favours this order. In the model, parallel spins lie 20 meV per spin above this order, with the structure held.", "In the model this order is stable against every small turn, so no spiral, canting or other order lies lower.", "In a classical Monte Carlo (UppASD) it orders at 52 K, against 81 K in mean field. The Curie–Weiss temperature is −75 K for these classical spins.", "Magnons, by UppASD's linear spin-wave theory without anisotropy: their band is 43 meV wide, and long waves travel at 15 km/s in the fastest direction and 5.2 in the slowest.", "The remaining notes are on the crystal's structure and ground state.", "The crystal lies 7 meV per atom above another structure of this formula, a measured one (COD 1533167) in space group P2_1/c."]}, "run_times": {"this_property": ["r²SCAN+U single point, 22 runs (spin-polarised): from 11 s (12 atoms, 72 k-points) to 27 s (24 atoms, 40 k-points) on 4 vCPUs, summing to 7.4 min.", "r²SCAN+U single point, 2 runs (24 atoms, spin-polarised): 7 s (45 k-points) and 12 s (48 k-points) on 16 vCPUs (AMD EPYC).", "UppASD, classical Heisenberg Monte Carlo temperature scan with the model's ground state and spin waves (4 spins and 56 couplings per cell, supercells of some thousands of spins): 19 s on 16 vCPUs (Intel Xeon).", "Together these used 40 vCPU-minutes."]}}